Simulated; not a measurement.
{"formula": "AgRuVO6", "space_group": "C2/c", "property": "magnetic ordering temperature, exchange couplings and magnons", "method": {"name": "r²SCAN linear response, with a classical Monte Carlo", "program": "The DFT code and UppASD 6.0.2", "known_error": "Our tests had too few crystals with such spins to give its error."}, "notes": ["These values belong to the calculated collinear order, which may well not be the real one, and another order would have others.", "The spins are turned slightly, with all the electrons free to relax, and the energy is mapped on E = −Σ J e·e over pairs of unit vectors, so a positive J favours parallel spins.", "The response is on a k-mesh of 64 points, with 372 empty bands and a smearing of 0.05 eV.", "The Curie–Weiss temperature is much rougher than an ordering temperature, and can have the wrong sign where couplings compete.", "A coupling's neighbours are the number of such pairs that an atom of its first site has, on average.", "The remaining notes are on the crystal's structure and ground state.", "r²SCAN can choose the wrong magnetic order, or give one to a crystal that really has none."], "caution": "Some of these results are doubtful; see the notes after them.", "values": {"neel_temperature_K": 267, "mean_field_temperature_K": 345, "curie_weiss_temperature_K": -104, "model_keeps_the_order": true, "magnon_bandwidth_meV": 336, "fastest_magnon_speed_km_per_s": 38, "slowest_magnon_speed_km_per_s": 24, "mean_spins_with_what_they_induce_μB": {"Ag": 0.45, "Ru": 2.29}, "chief_couplings": [{"pair": "Ag–Ru", "distance_Å": 3.62, "neighbours": 2, "spins": "opposed", "J_meV": -15.5}, {"pair": "Ag–Ru", "distance_Å": 3.68, "neighbours": 2, "spins": "opposed", "J_meV": -12.1}, {"pair": "Ag–Ru", "distance_Å": 3.9, "neighbours": 2, "spins": "parallel", "J_meV": -0.05}, {"pair": "Ru–Ru", "distance_Å": 4.97, "neighbours": 2, "spins": "parallel", "J_meV": 4.8}, {"pair": "Ru–Ru", "distance_Å": 5.06, "neighbours": 4, "spins": "opposed", "J_meV": -5.2}, {"pair": "Ru–Ru", "distance_Å": 7.24, "neighbours": 2, "spins": "parallel", "J_meV": 2.9}, {"pair": "Ag–Ag", "distance_Å": 5.06, "neighbours": 4, "spins": "opposed", "J_meV": -0.7}, {"pair": "Ag–Ag", "distance_Å": 6.77, "neighbours": 2, "spins": "parallel", "J_meV": 3.0}]}, "structure": {"cell": {"a": 4.97, "b": 8.825, "c": 9.364, "beta": 91.01}, "sites": [["Ag", "4a", 0, 0, 0], ["Ru", "4e", 0, 0.3541, 0.25], ["V", "4e", 0, 0.684, 0.25], ["O", "8f", 0.1407, 0.4776, 0.8596], ["O", "8f", 0.1828, 0.17, 0.8645], ["O", "8f", 0.1987, 0.2073, 0.3591]], "relaxed_in": "r²SCAN", "starting_structure": "a calculated one from the Alexandria database"}, "ground_state": {"method": "r²SCAN", "program": "dft", "energy_above_hull_meV_per_atom": 66, "magnetic_order": "antiferromagnetic", "kind_of_order_is_decided_in_this_method": false}, "notes_on_the_results": {"notes": ["In this calculation it is an insulator, with a gap of 0.12 eV. That is judged on a k-mesh, between whose points so narrow a gap may close. Divalent silver is like divalent copper, for which KCuF₃ came out over four times too warm, and it has hardly been tested here.", "All of one atom's couplings add up to: Ag +68.0, Ru +105 meV. In such a sum each counts as positive where it favours this order. The model fades them out between 7 and 14 Å, and each sum is of the faded ones, though the chief couplings are given whole. In the model, parallel spins lie 72 meV per spin above this order, with the structure held.", "In the model this order is stable against every small turn, so no spiral, canting or other order lies lower.", "The magnons are from linear spin-wave theory without anisotropy. The highest magnons lie above this calculation's gap of about 0.12 eV, though the theory assumes that they lie far below the electrons' own excitations. So their bandwidth may be far too high.", "With the same couplings, quantum spins that all had one S would have mean-field and Curie–Weiss temperatures (S + 1)/S times as large as these classical ones. But the model's moments differ in size, and if the real spins do too, no such factor holds.", "The remaining notes are on the crystal's structure and ground state.", "The crystal's relaxation began in space group P-31c with 18 atoms in the primitive cell, and didn't keep that symmetry.", "The magnetic order is undecided, since the states that were compared may fill their orbitals differently.", "Against the structure on which the magnetic orders were first compared, the lowest one's relaxation strains the crystal by up to 1.6% and shifts atoms by up to 0.20 Å.", "Without a U, the gap in r²SCAN of a compound with moments on an open d shell can be several times too narrow.", "The ground state leaves out spin–orbit coupling, which is strong on Ru, and can change or remove the moments, and with them the order and any gap."]}, "run_times": {"this_property": ["r²SCAN single point (36 atoms, 45 k-points, spin-polarised, light settings): 13 s on 16 vCPUs (AMD EPYC).", "r²SCAN single point with exchange couplings (36 atoms, 64 k-points, spin-polarised): 36 min on 16 vCPUs (AMD EPYC).", "UppASD, classical Heisenberg Monte Carlo temperature scan with the model's ground state and spin waves (8 spins and 912 couplings per cell, supercells of some thousands of spins): 31 s on 16 vCPUs (AMD EPYC).", "Together these used 9.8 vCPU-hours."]}}